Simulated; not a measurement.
{"formula": "Ba2CoRhO6", "space_group": "I4/mmm", "property": "Bader charges", "method": {"name": "r²SCAN+U (U = 2.3 eV on Co), with Bader's analysis of the density", "program": "our DFT code", "known_error": "In our tests on over 100 crystals, our DFT code's and VASP's mean charges of an element differed by 0.01 e in the median, and by about 0.3 e at most, in perchlorates, where our DFT code's match a calculation with all the electrons."}, "notes": ["A Bader charge is not an oxidation state: in a salt it's usually smaller, and in an alloy it also counts how the atoms share the space.", "Our own script averages the atoms' charges, and gives any maximum of the density on a bond between two like atoms of a non-metal or metalloid to those atoms.", "Electrons between the atoms, as in an electride, count as an atom's unless the density has a maximum there.", "The remaining notes are on the crystal's structure and ground state.", "r²SCAN+U can choose the wrong magnetic order, or give one to a crystal that really has none."], "caution": "The crystal's structure or ground state is in some doubt; see the notes after the results.", "values": {"mean_charges_e": {"Ba": 1.6, "Co": 1.68, "Rh": 1.79, "O": -1.11}, "mean_basin_volumes_Å3": {"Ba": 20.4, "Co": 7.9, "Rh": 10.0, "O": 11.6}}, "structure": {"cell": {"a": 5.738, "c": 7.797}, "sites": [["Ba", "4d", 0, 0.5, 0.25], ["Co", "2a", 0, 0, 0], ["Rh", "2b", 0, 0, 0.5], ["O", "4e", 0, 0, 0.2438], ["O", "8h", 0.2586, 0.2586, 0]], "relaxed_in": "r²SCAN+U (U = 2.3 eV on Co)", "starting_structure": "a calculated one from the Alexandria database"}, "ground_state": {"method": "r²SCAN+U", "program": "our DFT code", "energy_above_hull_meV_per_atom": 29, "magnetic_order": "ferromagnetic", "kind_of_order_is_decided_in_this_method": false}, "notes_on_the_results": {"notes": ["The remaining notes are on the crystal's structure and ground state.", "The Co and Rh ions lie on a symmetry axis and, by a rough count from the net moment, may have their d level partly filled, and no run started from a Jahn–Teller distortion that alternates from ion to ion. So r²SCAN+U could have missed a gap that needs such a distortion, or an order of the orbitals or charges.", "The crystal comes out as a metal with its U, which suits insulators: a U favours moments, and an order of charges or orbitals that would open a gap can be missed.", "The ground state leaves out spin–orbit coupling, which is strong on Rh, and can change or remove the moments, and with them the order and any gap."]}, "run_times": {"this_property": ["Our DFT code, r²SCAN+U single point with Bader charges (10 atoms, 1,024 k-points, spin-polarised): 27 s on 16 vCPUs (AMD EPYC)."]}}